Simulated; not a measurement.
{"formula": "Sc2Rh5ZnB2", "space_group": "P4/mbm", "property": "orbital make-up of the electronic states", "method": {"name": "r²SCAN, with Löwdin's projections of the states", "program": "our DFT code", "known_error": "In our tests on 61 crystals, our DFT code and VASP agreed within 0.05 eV on a centre and 1 point on a share nine times in ten, but another choice of orbitals often changes a share by 10 to 60% of itself, and typically moves a centre by 0.1 eV, or by 0.3 for an early metal's d and 0.7 for a metal's p."}, "notes": ["Our DFT code projects the states on free atoms' orbitals, made orthogonal by Löwdin's method, and our own script averages over energy, so counts and shares are approximate.", "A shell's centre is the mean energy of the middle 80% of its filled states, over all its element's atoms, and its marks are the means around their 10% and 90% points. Its count includes its share of the bonds, so a formally empty shell has one too.", "In our tests against measurement (in arXiv:1505.05245 and arXiv:2007.11150), r²SCAN put the d states of Zn and Cd 1.6 to 3.2 eV too high.", "Energies are from the Fermi level, and states are counted down to −12 eV, or −17 for Sc 3d, Zn 3d and B 2p. A shell may have gaps between its marks, so its centre is a mean and needn't be a level. Weight in a distant band can pull a mark far out, and the centre too.", "Densities of states are of both spins, and are converged to about 5%, except beside narrow peaks and in dips. Those at the Fermi level are averaged over about 0.1 eV, so beside a steep edge they take in its tail.", "The rest of the states lies in shells that aren't named, such as most elements' outer s, or in no orbital, as between the atoms. Most metals' empty p shells aren't projected on, so their neighbours' counts and shares take in part of that weight.", "The d shell of Sc is wide enough to take in part of the neighbours' states, so its weight in the filled states and at the Fermi level can be too high."], "structure": {"cell": {"a": 9.277, "c": 3.038}, "sites": [["Sc", "4g", 0.1754, 0.6754, 0], ["Rh", "2c", 0, 0.5, 0.5], ["Rh", "8j", 0.0705, 0.2169, 0.5], ["Zn", "2a", 0, 0, 0], ["B", "4g", 0.374, 0.874, 0]], "relaxed_in": "r²SCAN", "starting_structure": "a calculated one from the Materials Cloud three-dimensional crystals database, as copied in the data set Massive Atomic Diversity"}, "values": {"filled_shells": {"Sc 3d": {"electrons_per_atom": 1.7, "centre_eV": -2.78, "lower_mark_eV": -5.7, "upper_mark_eV": -0.5}, "Rh 4d": {"electrons_per_atom": 8.3, "centre_eV": -3.03, "lower_mark_eV": -5.5, "upper_mark_eV": -1.2}, "Zn 3d": {"electrons_per_atom": 10.0, "centre_eV": -6.96, "lower_mark_eV": -7.2, "upper_mark_eV": -6.2}, "B 2p": {"electrons_per_atom": 2.5, "centre_eV": -4.4, "lower_mark_eV": -6.3, "upper_mark_eV": -1.3}}, "states_at_the_fermi_level_per_eV_per_atom": 0.45, "mean_states_per_eV_per_atom_in_ranges_from_the_fermi_level": {"−1.5 to 0 eV": 0.59, "−0.3 to 0 eV": 0.42, "0 to 0.3 eV": 0.35, "0 to 1.5 eV": 0.4}, "shares_at_the_fermi_level_percent": {"Rh 4d": 49, "Sc 3d": 23, "B 2p": 11, "the rest": 18}, "states_at_the_fermi_level_per_eV_per_atom_of_its_element": {"Sc 3d": 0.5, "Rh 4d": 0.43, "Zn 3d": 0.019, "B 2p": 0.24}}, "ground_state": {"method": "r²SCAN", "program": "our DFT code", "energy_above_hull_meV_per_atom": 0, "magnetic_order": "none"}, "notes_on_the_results": {"notes": ["Within 1.5 eV of the Fermi level the density of states, per eV and atom and averaged over about 0.1 eV, is highest (1.33) at the lower end of that range. Within 1.5 eV of the Fermi level it is lowest (0.14) at +0.50 eV."]}, "run_times": {"this_property": ["Our DFT code, r²SCAN single point with density of states (20 atoms, 192 k-points, 1,078-point k-mesh for the density of states): 36 s on 16 vCPUs (AMD EPYC)."]}}